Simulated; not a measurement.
{"property": "capture of carriers at a defect's level", "host": "α-Al₂O₃", "formula": "Al2O3", "space_group": "R-3c", "defect": "Au on a site of Al", "symbol": "Au_Al", "level": "(-1/-2)", "series": ["Capture at the levels of Au_Al in α-Al₂O₃", "Capture at the (-1/-2) level of Au_Al in α-Al₂O₃, alone and with a neighbouring defect", "Capture at the (-1/-2) level of defects on a site of Al in α-Al₂O₃", "Capture at the (-1/-2) level of Au on a cation's site, in several hosts"], "method": "Every value is calculated by DFT, and not measured, in our plane-wave PAW DFT code. Each is under its method's name: the screened hybrid HSE06; DD-r²SCAN, which is r²SCAN with a share of 1/ε∞ = 0.322 of unscreened exact exchange; the middle-range hybrid HISS; or plain r²SCAN, whose gap is too narrow. The cell has 190 sites, on r²SCAN's lattice, with one mean-value k-point and smooth cutoffs centred on 510 eV (HSE06 and HISS) and 540 eV (DD-r²SCAN and r²SCAN). Each charge's start came from a search of many sites, shapes and spins in r²SCAN and HSE06. HSE06 relaxed those starts. To find two states that a downhill path joins, one charge's structure is then given the other charge and relaxed. Each method relaxed both states at those spins, and followed each along the line through the minima, with closed shells kept unpolarised. Lower electronic states were searched for at both minima's structures, and not at the other points. The points take a looser SCF tolerance than the default, which moved a test's energy by under 0.2 meV. Where the carrier leaves its orbital on the defect, the difference of the two curves is extended as a straight line. Levels have Kumagai and Oba's correction (Phys. Rev. B 89, 195205), and count from that method's own band edges. The ions beyond the cell are added, as a second vibration that a point charge displaces, to the relaxation energies, Huang–Rhys factors, light, barriers and cross-sections. Cross-sections follow Alkauskas, Yan and Van de Walle (Phys. Rev. B 90, 075202), on each method's anharmonic curves. All take HSE06's electron–phonon coupling with the bands within 26 meV of the edge, uncorrected for the cell's charge, and a point charge's Sommerfeld factor at HSE06's harmonic mean mass. That analysis is by our own code. There is no spin–orbit coupling, dispersion term, vibrational entropy or narrowing of the gap by vibrations.", "lab_check": {"result": "This kind missed most of the marks that were set before it was compared with measurements. Only its levels passed. The figures are HSE06's, mostly for Si, Ge and GaN, and no gate oxide or silicon nitride was checked.", "levels": "Passed in HSE06 and DD-r²SCAN, and missed in the other two. 55 of 57 were found, and missed by 0.13 eV on average (10% of the gap), and by up to 0.67. DD-r²SCAN's missed by 0.13, HISS's by 0.18 and r²SCAN's by 0.28. Differences within a host missed by 0.14 eV, which is 90% of their mean size, though those over 0.2 eV had the right sign in 93% of pairs. The only three in oxides (Ga₂O₃ and ZnO) were all about 0.4 eV too shallow (34 to 71% of their depth). HSE06's gaps of GaN and AlN are 8% too narrow, and the other hybrids' 5 to 16% too wide. Oxides' gaps may be further off.", "relaxation_energies": "Missed. 20 were too large by 0.17 eV on average (53% of the measured mean), as an offset and not a factor, and the other hybrids' were larger still. In GaN about 0.07 eV of that comes from how the measured ones are defined. Changes within a host were good to 28%, and those over 0.1 eV had the right sign in 96% of pairs. Ten phonon energies were 37% too low, largely as they leave out the ions beyond the cell.", "light": "Missed. All 16 energies were too low, by 0.45 eV on average (17%; DD-r²SCAN's missed by 12% and HISS's by 11%) and by up to 1.3 in ZnO, though changes over 0.2 eV within a host all had the right sign. Ten widths in GaN were within 11% on average, but their order was unreliable.", "cross_sections": "Missed badly. 30 of 44 got a value. The 16 that release under three times their relaxation energy were off by a median factor of 10, and by up to 10⁵. The other 14 were off by a median factor of about 6,000, and by up to 10¹⁰ or more, nearly all too low, as were all 7 at attractive centres.", "barriers": "Missed. The cross-sections' own had a value for only 11, which missed by 0.02 eV on average, or as much as their size. Of the 16 classical barriers on the curves, 8 were under 0.1 eV, and the rest were 0.12 to 2.3 eV. So a high barrier or a small cross-section here doesn't show that the real capture is slow."}, "known_error": "A random sample, of 69 levels of 25 defects, was repeated in HSE06 in a cell about twice as large, at one k-point. In gaps over 2 eV the levels moved by 0.3% of the gap on average, the relaxation energies by 1.5% of their mean and the barriers by 5% of theirs. In narrower gaps those were 1.3%, 7% and 27%, the last mostly in a few cases. Cross-sections typically moved under twofold, but at worst by over 10⁵ (in Ge). By the later, fuller set of those repeats, about one in nine distances between the minima, and one in seven Huang–Rhys factors, moved by 10% or more. Searching 26 crossings in all coordinates changed their barriers by about 20% of their mean, and lowered 5 by over 0.1 eV. In a small cell, VASP's HSE06 repeated 172 sums of the two relaxation energies to 0.3% of their mean in the wider gaps, and to 0.5% in the narrower. In one more it ended in another electronic state, and was 55% higher. A barrier that rests on an extended curve is rough. Searching 47 defects again, with three times the random moves, found a state that was over 0.1 eV lower at 5 of their 154 stable charges (3%), all in oxides.", "definitions": "Q is the mass-weighted distance along the straight line from the higher charge's minimum (x = 0) to the lower's (x = 1). A charge's relaxation energy is its energy at the other's structure above its own minimum. Its phonon energy is from the cell's curvature along Q about that minimum, and its Huang–Rhys factor counts the phonons in its relaxation. A barrier on the curves is the least classical energy at which the two states meet, with the carrier at its band's edge. Tunnelling or a crossing off the line can make a real activation energy far lower, and a repulsive centre's field adds to it. Marcus's is (released − λ)²/4λ, for the mean relaxation energy λ, where the two are within twofold. A capture is inverted if it releases more than the final charge's relaxation energy. Light's energies are vertical ones, between the level and that band's edge. They're given where they lie in the gap and both charges keep the carrier on the defect, and don't show that it glows. A width is at half height, for a Gaussian. It takes one vibration along the line for all those in the cell, and so is narrower than they would give wherever soft and stiff ones both take part. A cross-section is for direct capture by many phonons alone, into one final structure, and is the coefficient over √(3kT/m), with the density-of-states mass. It leaves out capture through excited or hydrogen-like states, other vibrations, Auger capture and light, so a real one can be far larger. The carrier is taken to be in its band, though many oxides trap holes by themselves. A host's atom between the sites, with an empty site beside it, has sometimes just swung aside by about 1 Å, with its bonds whole. A small v is a vacancy.", "notes_with_values_in_HSE06_unless_they_name_another_method": ["Some of these results are doubtful; see the notes after them."], "band_gap_eV": {"HSE06": 8.11, "DD-r²SCAN": 10.15, "HISS": 9.45, "r²SCAN": 7.15}, "level_above_valence_band_eV": {"HSE06": 4.11, "DD-r²SCAN": 5.14, "HISS": 4.78, "r²SCAN": 3.44}, "distance_between_the_minima_u½Å": {"HSE06": 6.34, "DD-r²SCAN": 6.2, "HISS": 6.26, "r²SCAN": 6.01}, "longest_move_of_an_atom_Å": {"HSE06": 0.43, "DD-r²SCAN": 0.42, "HISS": 0.42, "r²SCAN": 0.4}, "part_of_each_relaxation_energy_from_ions_beyond_the_cell_eV": 0.39, "states": [{"charge": -1, "net_spin_μB": 1, "structure_in_HSE06": "One Au lies on a 6-fold site of Al, with 6 O at 2.05 to 2.42 Å.", "relaxation_energy_eV": {"HSE06": 1.5, "DD-r²SCAN": 1.57, "HISS": 1.59, "r²SCAN": 1.38}, "phonon_energy_meV": {"HSE06": 18, "DD-r²SCAN": 19, "HISS": 19, "r²SCAN": 17}, "Huang_Rhys_factor": {"HSE06": 65.0, "DD-r²SCAN": 66.0, "HISS": 67.0, "r²SCAN": 60.0}}, {"charge": -2, "net_spin_μB": 0, "structure_in_HSE06": "One Au lies 0.68 Å from a 6-fold site of Al, with 6 O at 2.08 to 2.67 Å.", "relaxation_energy_eV": {"HSE06": 1.79, "DD-r²SCAN": 1.89, "HISS": 1.91, "r²SCAN": 1.67}, "phonon_energy_meV": {"HSE06": 17, "DD-r²SCAN": 18, "HISS": 18, "r²SCAN": 17}, "Huang_Rhys_factor": {"HSE06": 85.0, "DD-r²SCAN": 87.0, "HISS": 88.0, "r²SCAN": 77.0}}], "electron_capture": {"reaction": "Au_Al(-1) + e⁻ → Au_Al(-2)", "centre": "repulsive", "energy_released_eV": {"HSE06": 4.0, "DD-r²SCAN": 5.01, "HISS": 4.67, "r²SCAN": 3.71}, "Marcus's_barrier_eV": {"HSE06": 0.85, "DD-r²SCAN": 1.55, "HISS": 1.21, "r²SCAN": 0.78}, "emitted_light_eV": {"HSE06": 2.21, "DD-r²SCAN": 3.12, "HISS": 2.75, "r²SCAN": 2.04}, "its_width_at_0_K_eV": {"HSE06": 0.61, "DD-r²SCAN": 0.62, "HISS": 0.62, "r²SCAN": 0.6}, "absorbed_light_that_frees_the_carrier_eV": {"HSE06": 5.5, "DD-r²SCAN": 6.58, "HISS": 6.26, "r²SCAN": 5.09}, "doubts_on_the_cross_section": "The coupling is that of one of several orbitals of nearly the same energy, so the carrier's own may differ.", "direct_multiphonon_cross_section_at_300_K_cm²": {"HSE06": 4.2e-24, "DD-r²SCAN": "under 1e-24", "HISS": "under 1e-24", "r²SCAN": 3.7e-23}}, "hole_capture": {"reaction": "Au_Al(-2) + h⁺ → Au_Al(-1)", "centre": "attractive", "energy_released_eV": {"HSE06": 4.11, "DD-r²SCAN": 5.14, "HISS": 4.78, "r²SCAN": 3.44}, "barrier_rests_on_an_extended_curve_in": "HSE06, DD-r²SCAN, HISS and r²SCAN", "barrier_on_the_curves_eV": {"DD-r²SCAN": "over 2.5"}, "Marcus's_barrier_eV": {"HSE06": 0.93, "DD-r²SCAN": 1.69, "HISS": 1.3, "r²SCAN": 0.6}, "emitted_light_eV": {"HSE06": 2.61, "DD-r²SCAN": 3.57, "HISS": 3.18, "r²SCAN": 2.06}, "its_width_at_0_K_eV": {"HSE06": 0.55, "DD-r²SCAN": 0.56, "HISS": 0.55}, "absorbed_light_that_frees_the_carrier_eV": {"HSE06": 5.9, "DD-r²SCAN": 7.03, "HISS": 6.69, "r²SCAN": 5.11}, "doubts_on_the_cross_section": "The coupling along the line is very weak, as it is where symmetry forbids it, so other vibrations, or a band just past the edge, may carry the capture. An attractive centre often captures much faster through its hydrogen-like states.", "direct_multiphonon_cross_section_at_300_K_cm²": {"HSE06": "under 1e-24", "DD-r²SCAN": "under 1e-24", "HISS": "under 1e-24", "r²SCAN": 4.9e-22}, "in_HSE06": {"coupling_eV_per_u½Å": 0.0015, "coupling_taken_at": "Au_Al(-1)", "Sommerfeld_factor_at_300_K": 31.0}}, "agreement_between_methods": {"the_level_lies": {"in the gap's upper half": "HSE06, DD-r²SCAN and HISS", "in the gap's lower half": "r²SCAN"}, "the_lower_barrier_on_the_curves_is": {"the electron's": "HSE06, DD-r²SCAN, HISS and r²SCAN"}, "the_electron's_capture_is": {"inverted": "HSE06, DD-r²SCAN, HISS and r²SCAN"}, "the_hole's_capture_is": {"inverted": "HSE06, DD-r²SCAN, HISS and r²SCAN"}, "range_of_λ_among_the_hybrids_as_percent_of_its_mean": 6}, "atoms_in_HSE06": {"orbital_that_takes_the_carrier": "By Löwdin's projections at x = 0.5 and one k-point, which can make like atoms differ, it has 55% on Au1 (mostly d), 12% on O1 (mostly p), 12% on O2 (mostly p), 7% on O4 (mostly p) and 6% on O5 (mostly p), and 0% on the half of the atoms that is furthest from the defect.", "bonds_and_near_distances_that_change_most_Å_from_-1_to_-2": ["O4–Au1 2.267 → 2.669", "O5–Au1 2.271 → 2.669", "O6–Au1 2.419 → 2.669", "O7–Al3 2.004 → 2.129", "O8–Al2 2.031 → 2.129", "Al1–O4 1.957 → 1.867"], "columns": "atom | place at x = 0, in Å from the defect's middle | move to x = 1, in Å | moments at x = 0 and 1, in μB | Bader charges likewise", "nearest_atoms": ["Au1 | 0.00 0.00 0.00 | 0.00 0.01 0.43 | 0.56 0.00 | 0.93 0.46", "O1 | -1.93 -0.10 0.67 | -0.14 -0.02 -0.06 | 0.11 0.00 | -1.53 -1.60", "O2 | 0.84 1.75 0.66 | 0.08 0.12 -0.06 | 0.10 0.00 | -1.53 -1.60", "O4 | 1.55 -0.03 -1.66 | 0.02 0.00 -0.08 | 0.10 0.00 | -1.60 -1.70", "O5 | -0.82 -1.30 -1.67 | 0.01 -0.03 -0.07 | 0.09 0.00 | -1.60 -1.70", "O6 | -0.75 1.45 -1.79 | -0.01 -0.06 0.06 | -0.01 0.00 | -1.67 -1.70", "Al1 | -0.02 0.04 -2.83 | 0.02 -0.03 0.09 | 0.00 0.00 | 2.59 2.59", "Al2 | 2.39 -1.39 -0.72 | -0.06 0.06 -0.06 | 0.00 0.00 | 2.59 2.59", "Al3 | -2.40 -1.36 -0.73 | 0.07 0.02 -0.05 | 0.00 0.00 | 2.59 2.59", "O7 | -3.90 -1.41 0.60 | -0.06 -0.04 -0.01 | 0.01 0.00 | -1.72 -1.72", "O8 | 3.23 -2.69 0.59 | 0.01 0.00 -0.01 | 0.00 0.00 | -1.72 -1.72"]}, "curves_in_HSE06": {"columns": "x | Q in u½Å | the cell's energy in eV above its own minimum, of Au_Al(-1) | of Au_Al(-2). Brackets mark a point that the curve leaves out, as one charge's electrons are changing their state there or before it, and a dash one that wasn't obtained.", "points": ["-1.06 | -6.71 | 2.632 | 6.609", "-0.82 | -5.18 | 1.434 | 4.976", "-0.57 | -3.63 | 0.636 | 3.610", "-0.33 | -2.06 | 0.185 | 2.500", "0.00 | 0.00 | 0.000 | 1.394", "0.25 | 1.58 | 0.087 | 0.780", "0.50 | 3.17 | 0.318 | 0.347", "0.75 | 4.75 | 0.662 | 0.087", "1.00 | 6.34 | 1.104 | 0.000", "1.32 | 8.35 | (1.718) | 0.143", "1.65 | 10.46 | – | 0.602", "1.99 | 12.61 | – | 1.403", "2.34 | 14.86 | – | 2.612"]}, "host_crystal": {"primitive_cell_Å": ["-4.7596 0.0000 0.0000", "2.3798 -4.1219 0.0000", "-2.3798 1.3740 4.3321"], "supercell_matrix": [[-2, -3, -1], [0, 2, -1], [3, 0, -1]], "nearest_image_Å": 12.7, "means_over_directions_in_r²SCAN": {"optical_permittivity": 3.1, "static_permittivity": 10.1, "mean_longitudinal_optical_phonon_meV": 108}, "masses_of_one_band_and_valley_in_HSE06": {"electron": {"density_of_states": 0.38, "harmonic_mean": 0.38}, "hole": {"density_of_states": 2.1, "harmonic_mean": 0.9}}}, "notes_on_the_results": {"notes_with_values_in_HSE06_unless_they_name_another_method": ["In r²SCAN the carrier changes its orbital on the defect between the minima. The curves keep to one orbital, so barriers beyond that change are less sure."]}, "run_times": ["HSE06 relaxation and search for lower electronic states in our DFT code, 3 runs (190 atoms): 17 to 30 s each on one H100.", "HSE06 in our DFT code: both charges' relaxations, the points of both curves, and the searches for lower electronic states (190 atoms): 161 s on one H100.", "HSE06 relaxation of the perfect supercell, and band edges in the primitive cell, in our DFT code (190 atoms): 22 s on one H200.", "HSE06 electron–phonon couplings with the band edges in our DFT code (190 atoms): 113 s on one H100.", "DD-r²SCAN in our DFT code: both charges' relaxations, the points of both curves, and the searches for lower electronic states (190 atoms): 216 s on one H100.", "DD-r²SCAN relaxation of the perfect supercell, and band edges in the primitive cell, in our DFT code (190 atoms): 14 s on one H200.", "HISS in our DFT code: both charges' relaxations, the points of both curves, and the searches for lower electronic states (190 atoms): 232 s on one H100.", "HISS relaxation of the perfect supercell, and band edges in the primitive cell, in our DFT code (190 atoms): 28 s on one H200.", "r²SCAN in our DFT code: both charges' relaxations, the points of both curves, and the searches for lower electronic states (190 atoms): 760 s on 32 vCPUs (AMD EPYC 9755).", "r²SCAN relaxation of the perfect supercell, and band edges in the primitive cell, in our DFT code (190 atoms): 12 s on 32 vCPUs (AMD EPYC)."]}